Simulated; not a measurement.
{"formula": "Mo2Co3Ga", "space_group": "P6_3/mmc", "property": "magnetic ground state among collinear orders", "method": {"name": "r²SCAN", "program": "dft", "known_error": "On metals of V to Ni other than oxides and halides in our tests, it told rightly whether a magnet has a net moment or is an antiferromagnet in 82 of 96, made strong magnets' net moments 14% too large on average, and gave moments to 13 of 22 that have no magnetic order. Its competing phases and elements may have used any of our builds. Put on one zero, their energies agreed within 0.13 meV per atom in nine of ten, but about one magnetic run in fifty ended in another state."}, "notes": ["The moments are spins alone, and a site's is that within a sphere whose radius is about 0.4 of its atom's shortest bond.", "Moments that are too large can reverse the polarisation's sign, as they do in iron.", "r²SCAN puts the magnetic metals Cr, Fe and Co too low in energy beside many of their compounds, so one that has been made can seem unstable, most of all where that element is among its competing phases.", "In our tests r²SCAN made most magnetic metals' net moments too large, a few by over half. A weak moment can be several times too large, and even a large one may not be real."], "caution": "Some of these results are doubtful; see the notes after them.", "values": {"magnetic_order": "ferromagnetic", "kind_of_order_is_decided_in_this_method": true, "net_moment_μB_per_formula_unit": 6.13, "magnetisation_T": 0.93, "site_moments_μB": {"Mo": 0.31, "Co": 1.9, "Ga": -0.04}, "spin_polarisation_at_fermi_level_percent": -63, "list_of_orders": [{"order": "parallel spins", "energy_meV_per_magnetic_atom": 0}, {"order": "spins opposed in none of the Co–Co pairs at 2.28 Å, none at 2.45 Å and half at 4.21 Å", "energy_meV_per_magnetic_atom": 16.5}, {"order": "spins opposed in none of the Co–Co pairs at 2.28 Å, none at 2.45 Å and all at 4.21 Å", "energy_meV_per_magnetic_atom": 23}, {"order": "spins opposed in 2/3 of the Co–Co pairs at 2.28 Å, none at 2.45 Å and all at 4.21 Å", "energy_meV_per_magnetic_atom": 119}]}, "structure": {"cell": {"a": 4.735, "c": 7.92}, "sites": [["Mo", "4f", "1/3", "2/3", 0.0683], ["Co", "6h", 0.8275, 0.655, 0.25], ["Ga", "2a", 0, 0, 0]], "relaxed_in": "r²SCAN", "starting_structure": "a calculated one, made by putting other elements into a structure from the Materials Project or the Crystallography Open Database and relaxing it with the learned potential PET-OMat"}, "ground_state": {"method": "r²SCAN", "program": "dft", "energy_above_hull_meV_per_atom": 80}, "notes_on_the_results": {"notes": ["By their coarse meshes of k-points, the list's energies can be several meV off.", "The polarisation is averaged over about 0.1 eV, and is negative since it favours the minority spin.", "This is the lowest state found from 11 collinear starts. The list's distances and energies, per Co, are from rougher runs with fewer k-points, on the structure relaxed from parallel spins. With the two compared states relaxed and with the full k-points, the best other state lies 15.3 meV per Co higher. The list leaves out further states, from +122 up."]}}